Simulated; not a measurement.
{"formula": "La4BiTeSe2", "space_group": "P2/m", "property": "relaxed structure and formation energy", "method": {"name": "r²SCAN+rVV10", "program": "dft"}, "notes": ["A learned potential took the relaxation's first steps, and DFT finished it. No distortion of lower symmetry was looked for, except any that an order of spins or orbitals brings, so the crystal may be unstable against one.", "The values with spin–orbit coupling rest on a further run, with no atom moved. All the others leave it out.", "The hull is built from a list of measured and predicted phases of these elements, in the same method. Most of those were relaxed by a learned potential and then loosely by DFT, which in a few left the potential's cell as it was.", "Without spin–orbit coupling, which lowers free atoms of Tl, Pb, Bi and Po, the cohesive energy is too high.", "The states at the Fermi level are averaged over about 0.1 eV.", "A label such as La1 counts that element's sites, in the structure's order.", "Our list of phases has no other structure of this formula, so none was compared."], "values": {"formation_energy_eV_per_atom": -1.916, "energy_above_hull_meV_per_atom": 20, "cohesive_energy_eV_per_atom": 5.34, "band_gap_eV": 0.0, "states_at_fermi_level_per_eV_per_atom": 0.47, "unenhanced_sommerfeld_coefficient_mJ_per_K2_per_mol_of_atoms": 1.12, "density_g_per_cm3": 6.93, "volume_Å3_per_atom": 31.46, "magnetic_order": "none", "formation_energy_with_spin_orbit_eV_per_atom": -1.911, "band_gap_with_spin_orbit_eV": 0.0, "states_at_fermi_level_with_spin_orbit_per_eV_per_atom": 0.48, "dimensions_of_bonding": 3, "is_polar": false, "nearest_neighbours_Å": {"La–Se": 3.06, "La–Bi": 3.25, "La–Te": 3.26}, "neighbours": {"La1": "3 Se at 3.06 Å, 1 Bi at 3.25 Å and 2 Te at 3.26 Å", "La2": "3 Se at 3.06 Å, 2 Bi at 3.26 Å and 1 Te at 3.26 Å [LaSe₃Te, with angles of 90, 93 and 175°]", "Bi": "6 La (2 at 3.25 and 4 at 3.26 Å) [octahedron, angles 86 to 94°]", "Te": "6 La at 3.26 Å", "Se1": "6 La at 3.06 Å", "Se2": "6 La at 3.06 Å"}, "lowest_mixture_of_other_formulas": [{"formula": "LaSe", "space_group": "Fm-3m", "share_of_atoms": 0.5, "formation_energy_eV_per_atom": -2.274, "structure_is_from": "the Materials Project"}, {"formula": "La2BiTe", "space_group": "I4_1/amd", "share_of_atoms": 0.5, "formation_energy_eV_per_atom": -1.598, "structure_is_from": "Alexandria"}], "energy_above_that_mixture_meV_per_atom": 20}, "structure": {"cell": {"a": 7.707, "b": 4.451, "c": 7.77, "beta": 109.27}, "sites": [["La", "2m", 0.2413, 0, 0.7264], ["La", "2n", 0.2572, 0.5, 0.2728], ["Bi", "1a", 0, 0, 0], ["Te", "1e", 0.5, 0.5, 0], ["Se", "1f", 0, 0.5, 0.5], ["Se", "1g", 0.5, 0, 0.5]], "relaxed_in": "r²SCAN+rVV10", "before_relaxation": {"source": "a calculated one from the Alexandria database", "space_group": "P2/m", "cell": {"a": 7.722, "b": 4.464, "c": 7.813, "beta": 109.25}, "sites": [["La", "2m", 0.2414, 0, 0.7262], ["La", "2n", 0.2575, 0.5, 0.2732], ["Bi", "1a", 0, 0, 0], ["Te", "1e", 0.5, 0.5, 0], ["Se", "1f", 0, 0.5, 0.5], ["Se", "1g", 0.5, 0, 0.5]]}}, "notes_on_the_results": {"notes": ["Through its 2 Te and 3 Se, La1 shares edges with 8 La, and corners with 9 La (La–Se/Te–La 93 to 180°). Through its 1 Te and 3 Se, La2 shares edges with 5 La, and corners with 10 La (La–Se/Te–La 93 to 180°). That count leaves out Bi.", "The formation energy is relative to double hcp La, rhombohedral Bi, trigonal Te and trigonal Se.", "No lower state came from starting with parallel spins."], "on_the_method": {"known_error": "On compounds with a large volume per atom in our tests, it missed measured formation enthalpies by 0.06 eV per atom and volumes by 1.7% on average. Its competing phases and elements may have used any of our builds. Put on one zero, their energies agreed within 0.13 meV per atom in nine of ten, but about one magnetic run in fifty ended in another state."}}, "run_times": {"relaxation_and_ground_state": ["The learned potential PET-MAD, first guess at the structure, which DFT may not use (8 atoms): 16 s on 4 vCPUs (AMD EPYC).", "r²SCAN+rVV10 single point, 2 runs (8 atoms): 15 s (120 k-points, light settings) and 17 s (36 k-points, spin-polarised) on 4 vCPUs (AMD EPYC).", "r²SCAN+rVV10 single point, 3 runs (8 atoms): from 8 s (120 k-points, spin-polarised, light settings) to 14 s (336 k-points) on 16 vCPUs (AMD EPYC), summing to 30 s.", "r²SCAN+rVV10 relaxation (8 atoms, 144 k-points, 5 steps): 11 s on 16 vCPUs (AMD EPYC).", "r²SCAN+rVV10 single point with band energies (8 atoms, 200 k-points, bands at 265 k-points): 15 s on 16 vCPUs (AMD EPYC).", "r²SCAN+rVV10 single point with density of states (8 atoms, 80 k-points, 640-point k-mesh for the density of states): 9 s on 16 vCPUs (AMD EPYC).", "r²SCAN+rVV10+SOC single point with density of states (8 atoms, 80 k-points, 640-point k-mesh for the density of states): 48 s on 16 vCPUs (AMD EPYC).", "Together these used 33 vCPU-minutes."]}}